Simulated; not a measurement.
{"material": "amorphous SiO₂/largely crystalline HfO₂ with an oxide layer of 50% La and 50% Zr, at 3.6×10¹⁴ cations/cm²", "family": "thinner and thicker dipole layers between amorphous silica and largely crystalline hafnia", "design": {"dopant": "La", "codopant": "Zr", "share": 50, "cations": 4}, "added_cations_1e14_per_cm2": {"La": 1.81, "Zr": 1.81}, "method": "Learned potentials made this structure. NEP89 quenched the two films, and PET-MAD relaxed them, and then, with every mass set to 25 u, melted the middle of the stack at 5000 K, held it at 3200 K for 4.5 ps, cooled it to 1400 K in 9 ps and then to 100 K, and relaxed it. r²SCAN at 500 eV (PAW, Γ point, dipole correction) then relaxed it for up to 12 steps, towards 0.12 eV/Å. Atoms tagged 0 stayed where the potentials put them, and those tagged 2 moved as one body. The undoped stacks' and crystalline oxides' values were calculated beforehand in the DFT code, with the same PAW files. A threshold shift is the vacuum step of a blank, which is the same stack with a layer of HfO₂, less this stack's. The blank's layer has as many cations as this one. What HSE06 adds to the blank is taken from a blank with eight. No cell was tested for whether bonds still join the silica to the hafnia.", "check_against_measurements": "At this dose the method failed its check. With La, Al and Y, mean shifts from the blank were 0.165 V off, where predicting no shift gives 0.166, though the three came out in the measured order. From the stack with no layer, which wasn't the check's zero, they were 0.05 V off. The measured values were interpolated or scaled from other doses, and the other elements and quantities are unchecked at this one. Measured with La alone, in other stacks: −55 mV for each 10¹⁴/cm² (Suarez-Segovia et al., IEEE Electron Device Letters), and −0.35 V from a cap of unknown dose (Sato et al., VLSI Symposium 2008). No measured shift was compared for Zr.", "limits": "There is no silicon channel, gate metal or fixed charge, and the layer was put at the interface by hand. The potentials have no explicit long-range electrostatics. PET-MAD's energies favour large dipoles more than r²SCAN's do, so it probably exaggerates differences between layers. The slab's free faces can set its gap. The melt's height is fixed by an assumed volume for each oxide, which the added thickness mostly repeats.", "note": "This is one small glass. Its step scatters from glass to glass by 0.6 to 1.2 V, depending on the layer, so only the mean of many is a prediction. A state's shares are as the DFT code divides it among the atoms, and another division would give other shares.", "zero_of_the_shifts": "The blank only adds HfO₂ to HfO₂, which should shift nothing, yet its vacuum step lies 0.21 ± 0.05 V from that of the stack with no layer, for an unknown cause. So the zero of these shifts is unsure by about that much, and those from the blank were mostly more negative than the measured ones.", "threshold_shift_of_all_cells_V": {"mean": -0.257, "standard_error": 0.071, "cells": 127, "mean_from_the_stack_with_no_layer": -0.046}, "r2SCAN": {"vacuum_step_hafnia_less_silica_eV": -1.819, "slab_gap_eV": 4.028, "highest_filled_state_shares": {"O": 0.94, "Si": 0.0, "Hf": 0.04, "Zr": 0.01, "La": 0.01}, "lowest_empty_state_shares": {"O": 0.35, "Si": 0.0, "Hf": 0.52, "Zr": 0.03, "La": 0.1}, "threshold_shift_V": 1.156, "largest_force_left_eV_per_angstrom": 0.109, "dopants": {"La": {"effective_coordination_number": 5.32, "oxygen_bond_angstrom": 2.501, "share_of_its_oxygens_on_Si": 0.5, "share_of_its_oxygens_on_Hf": 0.67}, "Zr": {"effective_coordination_number": 5.45, "oxygen_bond_angstrom": 2.078, "share_of_its_oxygens_on_Si": 0.27, "share_of_its_oxygens_on_Hf": 0.82}}, "Si_O_Si_bridges": 43, "oxygens_on_one_Si": 10, "O_O_bonds": 0}, "structure_from_the_learned_potentials": {"cell_angstrom": [10.5, 10.5, 28.0], "elements": "O O O O O O O O O Si O O Si Si O Si Si Si O O O O O O O Si O O O O O Si O O O O O O O O O O Si Si Si O Si O O O Si O O O Si Si O O Si Si Si O Si O Si Si O O Si O Si Si O Hf O O Hf Hf Hf O O Hf Hf O O O O Hf O O O O Hf Hf Hf Hf Hf O O O O Hf Hf O O O Hf O Hf O O O Hf Hf O O Hf O O Hf O Hf O O O Hf Hf O O O O O O Hf O O O O O O O O O O O O O O Zr O O La Zr O La", "tags": "01101110110101000101001000100111001000011100110111111101000100000100111121112212122111121122111111222112222212221121222222121221111122122212111111111111111", "positions_angstrom": [[2.528, 2.356, 7.944], [3.593, 8.216, 15.292], [9.658, 0.543, 10.868], [9.384, 2.866, 5.671], [2.106, 3.713, 12.312], [10.423, 5.253, 11.907], [7.277, 8.915, 15.36], [5.701, 1.542, 8.329], [3.864, 2.491, 10.375], [2.398, 8.358, 9.865], [9.777, 0.232, 5.94], [2.515, 7.335, 11.096], [1.121, 2.605, 8.718], [9.466, 1.206, 12.355], [4.651, 5.591, 5.401], [5.046, 5.304, 8.555], [5.757, 1.38, 6.716], [10.024, 9.728, 9.946], [10.267, 6.33, 7.756], [8.096, 4.254, 12.472], [6.161, 8.542, 8.058], [0.676, 4.146, 8.561], [2.898, 1.371, 12.518], [8.3, 8.687, 6.389], [2.06, 7.514, 8.542], [2.782, 2.344, 6.325], [3.413, 9.286, 12.82], [6.246, 7.569, 5.616], [6.214, 5.723, 7.524], [9.146, 8.546, 10.609], [1.145, 9.436, 10.027], [8.83, 5.277, 11.487], [2.756, 3.814, 5.637], [6.211, 10.37, 6.242], [6.311, 2.044, 10.912], [10.495, 1.789, 7.876], [9.468, 9.701, 8.395], [2.093, 6.323, 6.232], [4.251, 1.66, 6.103], [3.908, 9.007, 9.601], [1.352, 2.184, 10.267], [6.388, 8.535, 10.593], [6.706, 8.83, 6.562], [8.045, 3.649, 6.257], [3.848, 0.235, 13.275], [5.799, 2.923, 13.596], [3.29, 5.213, 6.22], [7.88, 6.575, 11.579], [10.12, 0.315, 13.545], [4.903, 6.615, 9.496], [2.567, 2.42, 11.325], [5.6, 4.023, 9.348], [7.913, 1.447, 12.802], [5.253, 10.276, 17.001], [1.117, 7.121, 7.27], [6.34, 1.788, 12.53], [1.428, 1.684, 5.676], [7.371, 4.934, 5.429], [9.78, 4.975, 8.522], [0.515, 4.033, 12.791], [6.162, 5.963, 5.918], [6.855, 2.518, 6.281], [9.676, 9.382, 6.824], [8.59, 4.231, 7.697], [10.389, 1.69, 6.244], [5.329, 8.194, 9.411], [3.717, 4.89, 7.75], [0.492, 8.458, 6.579], [7.77, 8.151, 11.342], [9.0, 5.094, 9.899], [5.356, 2.464, 9.683], [7.513, 7.882, 14.149], [3.631, 8.944, 22.599], [5.344, 4.835, 18.166], [1.431, 5.805, 16.507], [3.613, 5.537, 18.869], [1.882, 2.543, 22.169], [1.883, 7.792, 22.166], [4.818, 6.639, 15.414], [7.134, 6.503, 22.535], [5.215, 4.75, 16.154], [3.631, 5.128, 21.068], [5.382, 7.791, 22.167], [2.204, 3.17, 17.401], [7.706, 8.789, 12.829], [7.159, 2.306, 17.892], [4.69, 3.018, 18.267], [0.136, 10.379, 21.068], [0.116, 8.521, 15.758], [3.589, 5.718, 14.073], [0.13, 3.694, 22.592], [5.381, 9.259, 20.779], [1.841, 6.501, 18.398], [3.314, 9.76, 16.537], [6.829, 8.896, 17.243], [10.425, 1.006, 15.342], [5.483, 1.252, 18.447], [0.236, 5.119, 18.902], [0.133, 6.504, 22.535], [3.634, 1.254, 22.541], [1.883, 4.008, 20.777], [9.023, 6.189, 18.422], [1.74, 1.577, 18.456], [8.885, 9.262, 20.775], [1.884, 1.281, 20.587], [8.886, 6.533, 20.581], [8.882, 2.541, 22.162], [0.133, 8.946, 22.593], [8.769, 1.346, 18.4], [7.13, 3.692, 22.588], [5.379, 1.28, 20.581], [7.134, 1.252, 22.532], [0.048, 6.687, 15.078], [0.085, 9.12, 17.607], [5.382, 6.53, 20.583], [8.54, 8.041, 17.768], [5.381, 2.542, 22.162], [8.882, 4.011, 20.774], [8.888, 1.283, 20.579], [0.132, 5.127, 21.067], [1.885, 6.53, 20.583], [7.133, 10.376, 21.066], [0.158, 0.139, 19.024], [3.632, 3.695, 22.594], [1.033, 7.323, 13.542], [7.131, 5.128, 21.067], [3.632, 10.377, 21.072], [9.308, 5.337, 16.575], [1.46, 0.278, 16.784], [7.215, 5.243, 18.885], [0.138, 7.549, 18.807], [3.473, 0.434, 18.688], [1.885, 9.256, 20.775], [8.884, 7.794, 22.163], [9.189, 0.121, 16.858], [3.632, 6.503, 22.539], [0.133, 1.253, 22.538], [5.38, 4.009, 20.772], [5.671, 7.273, 17.214], [7.133, 8.944, 22.592], [7.132, 10.382, 18.894], [6.184, 6.91, 14.073], [5.382, 0.502, 12.83], [2.247, 8.4, 17.706], [10.256, 2.635, 12.477], [10.354, 2.515, 18.05], [8.662, 6.756, 14.378], [9.298, 2.632, 15.575], [2.836, 7.405, 13.034], [1.341, 2.43, 15.15], [0.354, 4.62, 14.32], [7.744, 4.159, 14.626], [0.44, 3.853, 16.525], [3.59, 0.562, 14.865], [3.501, 3.286, 14.713]]}, "structure_after_r2SCAN": {"cell_angstrom": [10.5, 10.5, 28.0], "elements": "O O O O O O O O O Si O O Si Si O Si Si Si O O O O O O O Si O O O O O Si O O O O O O O O O O Si Si Si O Si O O O Si O O O Si Si O O Si Si Si O Si O Si Si O O Si O Si Si O Hf O O Hf Hf Hf O O Hf Hf O O O O Hf O O O O Hf Hf Hf Hf Hf O O O O Hf Hf O O O Hf O Hf O O O Hf Hf O O Hf O O Hf O Hf O O O Hf Hf O O O O O O Hf O O O O O O O O O O O O O O Zr O O La Zr O La", "tags": "01101110110101000101001000100111001000011100110111111101000100000100111121112212122111121122111111222112222212221121222222121221111122122212111111111111111", "positions_angstrom": [[2.528, 2.356, 7.944], [3.78, 7.989, 15.137], [9.637, 0.468, 10.803], [9.384, 2.866, 5.671], [2.135, 3.589, 12.272], [10.435, 5.095, 11.874], [7.379, 8.626, 15.331], [5.701, 1.542, 8.329], [3.904, 2.425, 10.368], [2.425, 8.314, 9.879], [9.777, 0.232, 5.94], [2.558, 7.211, 11.04], [1.121, 2.605, 8.718], [9.496, 1.063, 12.306], [4.651, 5.591, 5.401], [5.046, 5.304, 8.555], [5.757, 1.38, 6.716], [10.048, 9.649, 9.925], [10.267, 6.33, 7.756], [8.101, 4.122, 12.422], [6.161, 8.542, 8.058], [0.676, 4.146, 8.561], [2.951, 1.243, 12.466], [8.3, 8.687, 6.389], [2.06, 7.514, 8.542], [2.782, 2.344, 6.325], [3.4, 9.142, 12.714], [6.246, 7.569, 5.616], [6.214, 5.723, 7.524], [9.19, 8.436, 10.56], [1.168, 9.385, 10.057], [8.838, 5.174, 11.477], [2.756, 3.814, 5.637], [6.211, 10.37, 6.242], [6.375, 2.009, 10.873], [10.495, 1.789, 7.876], [9.468, 9.701, 8.395], [2.093, 6.323, 6.232], [4.251, 1.66, 6.103], [3.928, 8.986, 9.627], [1.369, 2.117, 10.244], [6.435, 8.475, 10.593], [6.706, 8.83, 6.562], [8.045, 3.649, 6.257], [3.912, 0.069, 13.153], [5.837, 2.695, 13.572], [3.29, 5.213, 6.22], [7.909, 6.485, 11.588], [10.188, 0.116, 13.421], [4.917, 6.607, 9.501], [2.601, 2.312, 11.29], [5.589, 4.021, 9.359], [7.951, 1.301, 12.784], [5.442, 9.985, 16.881], [1.117, 7.121, 7.27], [6.384, 1.625, 12.457], [1.428, 1.684, 5.676], [7.371, 4.934, 5.429], [9.78, 4.975, 8.522], [0.549, 3.873, 12.732], [6.162, 5.963, 5.918], [6.855, 2.518, 6.281], [9.676, 9.382, 6.824], [8.59, 4.231, 7.697], [10.389, 1.69, 6.244], [5.351, 8.182, 9.418], [3.717, 4.89, 7.75], [0.492, 8.458, 6.579], [7.822, 8.056, 11.311], [8.995, 5.069, 9.888], [5.389, 2.453, 9.675], [7.627, 7.671, 14.058], [3.835, 8.646, 22.44], [5.546, 4.6, 18.012], [1.581, 5.539, 16.375], [3.791, 5.23, 18.715], [2.086, 2.246, 22.01], [2.086, 7.495, 22.007], [4.976, 6.39, 15.279], [7.338, 6.206, 22.376], [5.458, 4.5, 16.002], [3.835, 4.831, 20.909], [5.586, 7.494, 22.008], [2.39, 2.894, 17.219], [7.81, 8.68, 12.808], [7.365, 2.016, 17.768], [4.903, 2.752, 18.055], [0.339, 10.081, 20.909], [0.317, 8.294, 15.605], [3.727, 5.484, 13.999], [0.334, 3.396, 22.433], [5.584, 8.961, 20.62], [2.042, 6.231, 18.244], [3.503, 9.515, 16.398], [6.953, 8.565, 17.199], [10.594, 0.744, 15.218], [5.68, 0.991, 18.295], [0.427, 4.833, 18.744], [0.337, 6.207, 22.376], [3.837, 0.956, 22.382], [2.086, 3.71, 20.618], [9.208, 5.922, 18.287], [1.939, 1.309, 18.3], [9.088, 8.965, 20.616], [2.088, 0.984, 20.428], [9.089, 6.236, 20.422], [9.086, 2.244, 22.002], [0.337, 8.648, 22.434], [8.972, 1.058, 18.248], [7.333, 3.394, 22.429], [5.582, 0.982, 20.422], [7.337, 0.955, 22.373], [0.166, 6.437, 14.989], [0.28, 8.844, 17.46], [5.586, 6.233, 20.424], [8.713, 7.768, 17.648], [5.584, 2.245, 22.003], [9.085, 3.713, 20.615], [9.091, 0.985, 20.42], [0.335, 4.83, 20.908], [2.088, 6.232, 20.424], [7.336, 10.078, 20.907], [0.37, -0.151, 18.875], [3.836, 3.397, 22.435], [1.188, 6.983, 13.449], [7.335, 4.83, 20.907], [3.836, 10.079, 20.913], [9.445, 5.076, 16.453], [1.655, 0.023, 16.637], [7.415, 4.954, 18.742], [0.334, 7.259, 18.641], [3.667, 0.164, 18.538], [2.089, 8.959, 20.616], [9.087, 7.497, 22.004], [9.401, -0.159, 16.728], [3.836, 6.205, 22.379], [0.336, 0.955, 22.379], [5.583, 3.711, 20.613], [5.8, 6.938, 17.144], [7.336, 8.646, 22.433], [7.328, 10.094, 18.758], [6.298, 6.716, 13.927], [5.433, 0.315, 12.647], [2.454, 8.119, 17.554], [10.273, 2.487, 12.44], [10.562, 2.241, 17.968], [8.787, 6.565, 14.296], [9.442, 2.338, 15.547], [2.976, 7.204, 12.956], [1.456, 2.198, 15.008], [0.364, 4.384, 14.27], [7.866, 3.859, 14.579], [0.577, 3.586, 16.434], [3.747, 0.351, 14.765], [3.641, 3.066, 14.674]]}, "run_times": ["melt and quench of 2 cells with the learned potential PET-MAD, 64 runs (155 atoms): 3,767 to 5,596 s each on 4 vCPUs (AMD EPYC, Intel Xeon).", "r²SCAN relaxation, 128 runs (155 atoms): 109 to 782 s each on 16 vCPUs (AMD EPYC, Intel Xeon).", "HSE06 single point, 3 runs (155 atoms): 532 to 714 s each on 16 vCPUs (AMD EPYC, Intel Xeon)."]}